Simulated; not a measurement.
{"formula": "Ag2ZnMnO4", "space_group": "P2/m", "property": "refractive index and optical absorption", "method": {"name": "r²SCAN+U by independent particles, moved to HSE06's gap, without excitons, local fields, phonons or spin–orbit coupling", "program": "dft", "known_error": "We have no test on magnets, and in our tests on 54 other crystals with direct gaps over 1.2 eV, it missed the refractive index measured below the gap by 3% on average."}, "notes": ["The onsets share the error of HSE06's gap. In our tests on 44 magnetic insulators of 3d metals, HSE06 missed the measured gap, mostly an edge of absorption, by 0.7 eV on average, and was usually too wide.", "The remaining notes are on the crystal's structure and ground state.", "In our tests on oxides, the gap in r²SCAN with a U missed measured ones by 0.5 eV on average, and was about as often too wide as too narrow.", "r²SCAN+U can choose the wrong magnetic order, or give one to a crystal that really has none."], "caution": "Some of these results are doubtful; see the notes after them.", "values": {"refractive_index_at_long_wavelengths": 2.61, "electronic_permittivity": 6.8, "refractive_index_at_589_nm": 2.99, "refractive_index_at_589_nm_by_polarisation": {"at 26° from c": 2.9, "at 43° from a": 2.98, "along b": 3.08}, "birefringence_at_long_wavelengths": 0.098, "birefringence_at_589_nm": 0.177, "abbe_number": null, "onset_of_direct_absorption_at_1_per_μm_eV": 2.16, "onset_above_band_gap_eV": 0.5, "onset_of_direct_absorption_at_10_per_μm_eV": 2.32, "direct_absorption_at_589_nm_per_μm": 0.12, "efficiency_of_an_ideal_solar_cell_0.5_μm_thick_by_direct_absorption_percent": 14.3}, "structure": {"cell": {"a": 5.283, "b": 2.961, "c": 6.43, "beta": 106.79}, "sites": [["Ag", "1a", 0, 0, 0], ["Ag", "1e", 0.5, 0.5, 0], ["Zn", "1f", 0, 0.5, 0.5], ["Mn", "1g", 0.5, 0, 0.5], ["O", "2m", 0.136, 0, 0.3385], ["O", "2n", 0.4173, 0.5, 0.6634]], "relaxed_in": "r²SCAN+U (U = 1.7 eV on Mn)", "starting_structure": "a calculated one, made by putting other elements into a structure from the Materials Project or the Crystallography Open Database and relaxing it with the learned potential PET-OMat"}, "ground_state": {"method": "r²SCAN+U", "program": "dft", "energy_above_hull_meV_per_atom": 0, "magnetic_order": "antiferromagnetic"}, "notes_on_the_results": {"notes": ["Every transition is moved up by 1.10 eV, which makes the least direct gap 1.97 eV, as in HSE06. The band gap in HSE06 is 1.66 eV, and without phonons nothing is absorbed between the two.", "The transition across r²SCAN+U's least direct gap is weak: its Kane energy 2|p|²/m is 0.02 eV, as a mean over polarisations. The first transition at that point whose mean Kane energy is 1 eV or more lies 1.87 eV higher.", "Some polarisation reaches 1 per μm at 2.14 eV, and at 2.25 eV all of them do, a spread of 0.11 eV. The first polarisation lies at 37° from c and the last at 22° from a, 87° apart.", "Up to 9 eV, the mean ε₂, smoothed, has peaks of 2.3 at 2.4 eV and 9.8 at 5.3 eV.", "Light of 589 nm lies above the direct gap, so the index there is the real part of a complex one, which we haven't tested and which can change fast with the wavelength. The mean index rises by 0.0263 from 656 to 486 nm, for an Abbe number of 76.0, which doesn't count, since the crystal absorbs at or near those wavelengths.", "Sunlight (AM1.5G) offers 23.6 mA/cm² above the band gap of 1.66 eV, of which a film 500 nm thick on a mirror, with no reflection at its front, absorbs 11.5 by direct transitions. With only the radiative loss of a perfect absorber with that gap, a film's efficiency would be 14.3%. With so indirect a gap a real film also absorbs with a phonon's help, as silicon does, and could be far more efficient. That is as uncertain as the absorption near the edge.", "The shift exceeds the gap that it corrects, so the strength of the absorption near the edge is uncertain. Where that absorption is strong, the index is uncertain too, even at long wavelengths. In a magnet one shift for all transitions is crude, and those within an ion's own shell, which colour many such crystals, are missing."]}, "run_times": {"this_property": ["HSE06 single point with band energies (16 atoms, 36 k-points, bands at 11 k-points, spin-polarised): 58 s on 16 vCPUs (AMD EPYC).", "r²SCAN+U single point with independent-particle optics, 2 runs (16 atoms, 192 k-points, spin-polarised): 30 s (1 k-point for the optics, 31 empty bands) and 17 min (54 empty bands) on 16 vCPUs (AMD EPYC).", "Together these used 5.0 vCPU-hours."]}}